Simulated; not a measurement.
{"formula": "K3La2BiS6", "space_group": "C2/m", "property": "band gap", "method": {"name": "HSE06, without phonons or spin–orbit coupling, but for the values that name the coupling", "program": "dft", "known_error": "In our tests on 56 compounds of Tl, Pb or Bi, HSE06 without spin–orbit coupling missed the measured gap by 0.5 eV on average, and was usually too wide."}, "notes": ["HSE06's band edges were sought on its k-mesh, at points where the ground state's bands lie at or near their edges, and where its own levels pointed to a narrower gap. So a place that symmetry doesn't fix is usually taken from those bands, and is only rough.", "The change that spin–orbit coupling makes to the gap is from HSE06 made self-consistent with it.", "In our tests on 16 gaps under 4 eV, HSE06 with the coupling was 0.2 eV narrower than measured on average, and it can be 1 eV narrower in an ionic crystal.", "Coordinates of k are in the reciprocal axes of the conventional cell."], "structure": {"cell": {"a": 7.305, "b": 12.651, "c": 7.673, "beta": 108.49}, "sites": [["K", "2a", 0, 0, 0], ["K", "4g", 0, 0.3346, 0], ["La", "4h", 0, 0.1668, 0.5], ["Bi", "2d", 0, 0.5, 0.5], ["S", "4i", 0.2418, 0, 0.7124], ["S", "8j", 0.2355, 0.3355, 0.7131]], "relaxed_in": "r²SCAN+rVV10", "starting_structure": "a calculated one from the Alexandria database"}, "values": {"band_gap_eV": 3.6, "gap_type": "indirect", "valence_top_at": "near k = (0.1, 0.37, −0.14)", "conduction_bottom_at": "zone-boundary point k = (0.5, 0.5, −0.5)", "least_direct_gap_eV": 3.79, "least_direct_gap_at": "near k = (0, 0.77, 0)", "band_gap_with_spin_orbit_eV": 3.17, "least_direct_gap_with_spin_orbit_eV": 3.2}, "ground_state": {"method": "r²SCAN+rVV10", "program": "dft", "energy_above_hull_meV_per_atom": 0, "band_gap_eV": 3.12, "band_gap_with_spin_orbit_eV": 2.74, "magnetic_order": "none"}, "run_times": {"this_property": ["HSE06 single point with band energies, 2 runs (12 atoms): 13 s (18 k-points, bands at 5 k-points) and 18 s (3×3×3 k-mesh, bands at 7 k-points) on 16 vCPUs (AMD EPYC).", "HSE06+SOC single point with band energies (12 atoms, 18 k-points, bands at 5 k-points): 78 s on 16 vCPUs (AMD EPYC).", "Together these used 29 vCPU-minutes."]}}